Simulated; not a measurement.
{"formula": "CsPrS2", "space_group": "R-3m", "property": "point defect", "of": {"defect": "P on S's site"}, "method": {"name": "r²SCAN+rVV10 supercell at one k-point, searched from several starting structures in PBEsol, corrected for its size, and set against HSE06's band edges", "program": "VASP 6.6.1, with our DFT code for the band edges and the permittivity, and pydefect 0.10.1 for the correction", "known_error": "Twenty-four acceptors' levels were 0.26 eV from measured ones on average, and mostly too deep; formation energies were 0.5 eV off for Schottky and Frenkel pairs, nearly all in halides, and a like calculation of neutral oxygen vacancies was 0.8 eV off."}, "notes": ["Charges from +3 to −1 were calculated, in a supercell of 48 atoms whose images lie 12.0 Å apart. There, at one mean-value k-point, away from Γ, VASP relaxed 20 defect structures with PBEsol, and then, with r²SCAN+rVV10, the best at each charge that the defect held. A relaxation stops, often at its first step in the second functional, once it is predicted to gain under 4 meV more in the first or 8 meV in the second, and that gain is counted. One that runs out of steps may have up to 50 meV left. The size correction (after Kumagai and Oba) uses a static permittivity of 8.7 to 14.5 by axis.", "The remaining notes are on the crystal's structure and ground state.", "Pr is calculated as trivalent, with its 4f electrons held in the core, so their moment and levels are left out. Its PAW file is pslibrary's, regenerated with an added f projector that was set by agreement with VASP.", "The gap in r²SCAN+rVV10 is usually too narrow, but the 4f levels that are left out, above all Pr's and Tb's, can really lie inside a wide gap, and make the real one narrower still."], "caution": "Some of these results are doubtful; see the notes after them.", "values": {"host_band_gap_eV": 3.01, "stable_charges": [3, 0, -1], "further_charges_may_be_stable": true, "transition_levels": [{"charges": "+3/0", "above_valence_band_eV": 0.87, "below_conduction_band_eV": 2.14}, {"charges": "0/-1", "above_valence_band_eV": 1.4, "below_conduction_band_eV": 1.6}], "formation_energy_with_fermi_level_at_valence_band_top_eV": {"+3": -1.03, "+2": -0.08, "+1": 0.81, "0": 1.58, "-1": 2.98}, "formation_energy_with_fermi_level_in_mid_gap_eV": 1.48, "growth_for_these_energies": {"favours_the_defect": "most", "chemical_potentials_from_elements_at_0_K_eV": {"P": -0.55, "S": -2.38}, "in_equilibrium_with": ["solid Cs₂S from the Materials Project", "solid Cs₂P₃ from the Materials Project", "solid PrP from the Materials Project"]}, "unpaired_electrons": {"+3": 0, "0": 1, "-1": 0}, "capture_of_a_carrier": {"charge_before": 0, "captures": "electron", "zero_phonon_line_eV": 1.6, "relaxation_energy_eV": 0.54, "mean_phonon_energy_meV": 23, "huang_rhys_factor": 23.6, "classical_barrier_to_nonradiative_capture_eV": 0.52, "emission_peak_if_radiative_eV": 1.06, "emission_width_at_300_K_eV": 0.41}}, "structure": {"cell": {"a": 4.242, "c": 24.194}, "sites": [["Cs", "3a", 0, 0, 0], ["Pr", "3b", 0, 0, 0.5], ["S", "6c", 0, 0, 0.23]], "relaxed_in": "r²SCAN+rVV10", "starting_structure": "a calculated one from the Materials Project"}, "ground_state": {"method": "r²SCAN+rVV10", "program": "our DFT code", "energy_above_hull_meV_per_atom": 0, "magnetic_order_without_4f_moments": "none"}, "notes_on_the_results": {"notes": ["Aligned by the mean electrostatic potential, HSE06's valence-band top lies 0.38 eV below r²SCAN+rVV10's, and its conduction-band bottom 0.21 eV above r²SCAN+rVV10's, whose gap is 2.42 eV with the supercell's settings. The 4f electrons of Pr are held in the core, so any band edge, level or trapping that they would bring is left out. Unless it is said below, a deep level stays put while those edges move, so its depth changes by that edge's shift.", "The level (+3/0) takes more than one electron at once, but there the charge +2 lies 0.08 eV higher and +1 lies 0.10 eV higher, so near that a negative U isn't shown.", "At a charge of −1, it has 3 Pr at 2.84 Å and 3 Cs at 3.49 Å, where S had 3 Pr at 2.89 Å and 3 Cs at 3.50 Å. At a charge of 0, with one unpaired electron and 68% of the atoms' spin on one P, it has 3 Pr at 2.94 to 2.97 Å and 3 Cs at 3.53 Å, where S had 3 Pr at 2.89 Å and 3 Cs at 3.50 Å. At a charge of +3, it has 2 S at 2.16 Å and 3 Pr at 2.72 to 3.04 Å, where S had 3 Pr at 2.89 Å and 3 Cs at 3.50 Å (of which 3 Cs are now 4.73 to 5.17 Å away), and lies 1.7 Å off the site, and one Pr atom has moved 0.8 Å away from the defect's site.", "At a charge of 0 the defect can capture an electron from the conduction-band bottom, which frees 1.60 eV. The atoms then move, by 2.9 amu^½ Å in mass-weighted distance, and give 0.54 eV to phonons, so the emission peaks at 1.06 eV. Of that relaxation, 0.21 eV is the correction for the cell's size, mostly for the ions' polarisation beyond it. The motion and its forces are only those within the cell. By the forces that set off that motion, the phonons' mean energy is 23 meV, and so the Huang–Rhys factor is 24. That makes the band 0.26 eV wide at half its height in the cold, and 0.41 eV at 300 K. The two states' parabolas cross 0.52 eV up, which is the classical barrier to capture without light. Any error in HSE06's gap passes into these energies. Stiff modes rule the phonons' mean energy, so the Huang–Rhys factor is a lower bound. In our tests in GaN, this method's emission peaks were 0.15 to 0.9 eV too low.", "With the Fermi level less than 0.34 eV above the valence-band top, or less than 0.03 eV below the conduction-band bottom, its energy is below zero, so it would form until it had pushed the Fermi level back.", "Only the nearest neighbours are listed, so longer bonds may be left out. HSE06 often makes so wide a gap too narrow, by a few tenths of an eV or, in the widest, by over 2 eV, so levels may lie further from one edge or both than is given, and one just inside the true gap may be missed. The edges' error also passes into the formation energies of charged states, and of those with a shallow or localised carrier.", "Another form of this crystal is 3 meV per atom lower, so this one may be unstable to a distortion that this supercell can't hold."]}, "run_times": {"this_property": ["Our DFT code, r²SCAN single point, 2 runs (4 atoms): 6 s (81 k-points) and 9 s (392 k-points) on 4 vCPUs (Intel Xeon).", "Our DFT code, r²SCAN single point with band energies, 3 runs (4 atoms): from 6 s (81 k-points, bands at 50 k-points) to 6 s (196 k-points, bands at 4 k-points) on 4 vCPUs (Intel Xeon), summing to 18 s.", "Our DFT code, HSE06 single point with band energies (4 atoms, 81 k-points, bands at 1 k-point): 16 s on 16 vCPUs (Intel Xeon).", "Our DFT code, r²SCAN DFPT Γ-point phonons, permittivity and Born charges with their ground state (4 atoms, 196 k-points, 256-point k-mesh for the field's response in a reduced basis, 672-point k-mesh for the sum of the electric susceptibility): 1.8 min on 16 vCPUs (Intel Xeon).", "pydefect, finite-size charge corrections, 24 runs: 1 to 4 s each on 4 vCPUs, summing to 55 s.", "Its runs, timed or not, include those on the perfect crystal, and any on an element, but not those behind its hull of competing phases."]}}